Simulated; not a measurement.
{"formula": "NpO2(CO3)", "space_group": "Imm2", "property": "altermagnetism and spin splitting", "method": {"name": "r²SCAN+rVV10", "program": "dft", "known_error": "Its classing of a given order agreed with a second analysis for all 137 antiferromagnets in our tests, so it is as sure as the calculated order and structure."}, "notes": ["The values leave out spin–orbit coupling.", "The remaining notes are on the crystal's structure and ground state.", "A partly filled 5f shell has several states in r²SCAN, and a calculation can end in one that is up to 0.1 eV per atom above the lowest, with another gap and another ranking of the magnetic orders.", "The moments on neptunium are the spins alone, without the orbital moment, which opposes the spin and is usually as large or larger. The real moments on neptunium, and their order, may be quite different, or they may vanish.", "r²SCAN puts the filled 5f levels of neptunium too high and the empty ones too low, so the real gap may be much wider than r²SCAN's, as it was by 1.5 to 2 eV in our tests of three dioxides.", "With spin–orbit coupling a gap in r²SCAN+rVV10 is usually too narrow, so it needn't be nearer the real one than the gap without.", "r²SCAN+rVV10 can choose the wrong magnetic order, or give one to a crystal that really has none."], "structure": {"cell": {"a": 4.814, "b": 8.986, "c": 4.27}, "sites": [["Np", "2a", 0, 0, 0], ["C", "2b", 0, 0.5, 0.1169], ["O", "2b", 0, 0.5, 0.4202], ["O", "4c", 0.2632, 0, 0.487], ["O", "4d", 0, 0.1936, 0.9984]], "relaxed_in": "r²SCAN+rVV10", "starting_structure": "a calculated one, made by putting other elements into a structure from the Materials Project or the Crystallography Open Database and relaxing it with the learned potential PET-OMat"}, "values": {"is_altermagnet": false, "largest_spin_moment_within_a_sphere_μB": 0.77}, "ground_state": {"method": "r²SCAN+rVV10", "program": "dft", "energy_above_hull_meV_per_atom": 0, "magnetic_order": "antiferromagnetic"}, "notes_on_the_results": {"notes": ["In the calculated order, spins are opposed in all of the Np–Np pairs at 4.27 Å and in all at 4.81 Å. The real crystal's pattern can be another.", "It isn't an altermagnet, since a translation takes one spin's atoms to the other's, which makes the two spins' bands the same at every k-point. None of the orders that were searched is one."]}}